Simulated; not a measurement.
{"formula": "FeAsP", "space_group": "P2_1/c", "property": "spin–orbit splittings at the band edges", "method": {"name": "r²SCAN with spin–orbit coupling", "program": "dft", "known_error": "In our tests on 11 semiconductors with no atom heavier than tellurium, r²SCAN's split-off energies were typically 5% under the measured ones (in Carrier and Wei, arXiv:cond-mat/0403409), while its gaps are usually too narrow, and its spin splittings have had only one test against measurement (Sakano et al., arXiv:1205.3005)."}, "notes": ["The bands, and so the gap, were made self-consistent with spin–orbit coupling, with no atom moved.", "The crystal has an inversion, which with time reversal keeps every level twofold, so no band's spins are split.", "Coordinates of k are in the reciprocal axes of the conventional cell.", "The remaining notes are on the crystal's structure and ground state.", "r²SCAN puts the magnetic metals Cr, Fe and Co too low in energy beside many of their compounds, so one that has been made can seem unstable, most of all where that element is among its competing phases."], "values": {"r²SCAN_gap_without_the_coupling_eV": 0.57, "r²SCAN_gap_with_the_coupling_eV": 0.56, "valence_top_at": "near k = (0.38, 0.5, −0.18)", "conduction_bottom_at": "near k = (0.53, 0, −0.27)", "valence_spin_splitting_meV": 0, "valence_spin_splitting_coefficient_α_eV_Å": 0, "conduction_spin_splitting_meV": 0, "conduction_spin_splitting_coefficient_α_eV_Å": 0}, "structure": {"cell": {"a": 5.595, "b": 5.799, "c": 5.807, "beta": 118.77}, "sites": [["Fe", "4e", 0.2399, 0.0064, 0.4917], ["As", "4e", 0.3353, 0.6311, 0.6659], ["P", "4e", 0.1592, 0.1372, 0.8147]], "relaxed_in": "r²SCAN", "starting_structure": "a calculated one from the Alexandria database"}, "ground_state": {"method": "r²SCAN", "program": "dft", "energy_above_hull_meV_per_atom": 33, "magnetic_order": "none"}, "notes_on_the_results": {"notes": ["Without the coupling, neither edge is a threefold level that lies clear of the other bands, so no split-off energy is given.", "The remaining notes are on the crystal's structure and ground state.", "At its size, the gap in r²SCAN is typically 20 to 40% too narrow, by our tests, and can be under half the real one."]}, "run_times": {"this_property": ["r²SCAN+SOC single point with band energies (12 atoms, 90 k-points, with a search for the band edges over many further k-points): 23 s on 16 vCPUs (AMD EPYC)."]}}